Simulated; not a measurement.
{"series": "Guests put into the same voids of amorphous WSi₂, in which only the guest changes", "guest": "La", "host": "amorphous WSi₂", "what": "One extra La atom, put in turn into each cell's roomiest void and the roomiest that lies 4.5 Å or more from that, and the lowest way that was found out of the place in which it comes to rest. That can be the site of a host atom, which it has pushed away. These are single hops, often uphill or with neighbours moving too, and not a path across the film.", "method": "Plane-wave PAW DFT in our DFT code, in neutral cells at the host's own lattice, with a Gaussian smearing of 0.1 eV and no vibrational terms. r²SCAN relaxed the atoms to about 0.025 eV/Å, and ran climbing-image elastic bands to 0.06, at the one k-point (¼, ¼, ¼) and without the program's default test that a top has only one unstable direction. Its energies are single points with a search for lower electronic states, on a shifted 2×2×2 mesh, with a smooth cutoff centred on 510 eV, and are extrapolated to no smearing. PBEsol and RPBE have the same structures, scaled to the host's volume in that functional, with no relaxation or search of their own, so a very low barrier can come out negative. They start from r²SCAN's state, or for a foreign guest from V to Ni afresh, with a moment on it.", "search": "The learned potential PET-MAD-S 1.6 let the guest fall, up to six times, to any lower state that it found within 2 Å or behind a barrier under 0.3 eV. It then pulled it in up to 16 directions until it rested in a well 2 Å or more away, and relaxed up to six of those paths. r²SCAN ran up to four of the lowest. From r²SCAN's start, another learned potential then made bands to up to 32 points around the guest, and r²SCAN ran up to three of the lowest. Where r²SCAN met a lower start, both searches proposed again from there, for up to six rounds in all. r²SCAN's lowest band from the last start that moves the guest 1.8 Å or more is given, with any that ends in a well preferred.", "definitions": "The solution energy is the cell's with the guest, less the host's and that of an atom of the guest's element. Where the host relaxed to a lower state once the guest was taken out, that state is the reference (host_settled_by_eV). The barrier is the path's top over its start, and the top over the element is the sum of those two. Any settling of the glass along the path counts in its top and end. Where the guest's resting place includes the chief moves of a still lower state, which the same cell reached once a guest was taken out in another run, that one is the reference (host_settled_in_another_run_by_eV). An element's reference is its crystal, relaxed in each functional: double hexagonal close-packed La. A rate is (kT/h) exp(−barrier/kT), with that prefactor assumed, for a guest that is already at the start. It ignores the hop back, and so is no rate of diffusion. Neighbours lie within 0.45 Å of the sum of the two covalent radii. Charges and volumes are Bader's, and are null where the program warned of unstable basins at or beside the guest, and for Be, whose charges proved erratic. Moments are Hirshfeld's, and in a host that is otherwise no magnet a small one on the cell alone may be an artefact. atoms_near lists those within 3.6 Å of the guest, by their x, y and z from it in Å. band is at the one k-point, and gives each image's distance of the guest from its start in Å, and its energy in eV. Of the other bands, an unfinished one was usually stopped as too high, so its top is no saddle, and one to no well ends under 0.05 eV below its top. band's_warnings are the program's own codes. estimated_change_at_a_relaxed_volume_eV comes from the pressures and the bulk modulus, and isn't included in any value.", "lab_check": "This missed its check. It rests on three loose measurements of Cu's activation energy, with a mark of 25% on average. The last probably includes the energy of solution, and our mean top over the element is 58% under it. We found no value that we could use for amorphous Ta–N, Ta–Si–N, Ti–Si–N, W–N or a carbide. In 32 scored cases in metallic glasses the same barrier was on average 53% off, and too low in all. So these single hops' barriers and rates shouldn't be taken for those of long-range diffusion. No solution energy was checked.", "known_errors": "Sites differ, so in nitrides and carbides a case's mean solution energy has a standard error of about 0.24 eV (34% of its typical size), and its mean barrier one of 0.23 eV (18%). In other hosts those are 0.16 eV (26%) and 0.18 eV (16%). A missed path leaves a barrier too high, and a missed site leaves a solution energy too high and usually its barrier too low. A settling of the glass that no run exposed counts as binding, and leaves a solution energy too low. The later rounds of the search lowered the first round's top by over 0.1 eV in 161 of 791 voids. In 5% of hops the motion across the top is chiefly the host's, so the barrier of the guest's own step may differ. In 15 cases, a search twice as hard from another seed moved 90 solution energies by a mean of 0.24 eV (31% of their mean size): 22 down and 14 up by over 0.1 eV, and at worst by 2.0. It moved 88 barriers by a mean of 0.29 eV (22% of their mean size): 22 down and 24 up by over 0.1 eV, and at worst by 2.5. It moved those 15 cases' mean barriers by a mean of 0.16 eV (12% of their mean size). Going from the one k-point to the mesh moved 1309 barriers of voids and vacancies by a mean of 0.05 eV (5% of their mean size), and a 3×3×3 mesh then moved 16 voids' barriers by a mean of 0.02 eV (1% of their mean size). VASP's r²SCAN, on the same structures, differed from 23 barriers by a mean of 0.005 eV (0.5% of their mean size). The test of a top's order left 13 voids' barriers unchanged, 12 of them in metallic glasses. Three more, in trial cells of nitrides, gave no comparison, as the repeat found a lower start. No larger cell was tried.", "the_host": {"cells": "3 periodic cells with no surface, chosen from four or five for a low energy and no strong Bragg peak, though so small a cell can be partly ordered or demixed. Learned potentials quenched them from the melt (NEP89, under 1 GPa, at about 2 and 10 K/ps). The learned PET-MAD-S 1.6 annealed each briefly and kept whichever of 580 or more local disturbances, swaps of unlike atoms among them, lowered it, and r²SCAN relaxed it to about zero stress. Such a glass can still settle further, and a deposited film can be more porous, less pure or crystalline.", "atoms_in_a_cell": {"Si": 72, "W": 36}, "in_r²SCAN_without_spin": {"density_g_cm3": 9.02, "one_cell's_rough_bulk_modulus_GPa": 180, "states_at_the_Fermi_level_per_eV_and_atom": 0.32, "mean_Bader_charges_e": {"Si": -0.1, "W": 0.2}}}, "over_the_voids": {"solution_energy_eV": {"count": 6, "mean": {"PBEsol": -0.51, "RPBE": -0.39}, "r²SCAN's_range": [-1.13], "methods'_agreement_beyond_0.05_eV": {"on_each_member's_sign": {"agree": 5, "disagree": 0}, "on_each_pair's_order": {"agree": 14, "disagree": 0}}}, "barrier_eV": {"count": 5, "mean": {"r²SCAN": 1.88, "PBEsol": 1.84, "RPBE": 1.72}, "r²SCAN's_range": [1.08], "r²SCAN's_standard_error": 0.35, "methods'_agreement_beyond_0.05_eV": {"on_each_member's_sign": {"agree": 5, "disagree": 0}, "on_each_pair's_order": {"agree": 9}}}, "top_over_the_element_eV": {"count": 5, "mean": {"r²SCAN": 1.45, "PBEsol": 1.24, "RPBE": 1.25}, "r²SCAN's_range": [-0.05], "r²SCAN's_standard_error": 0.46, "methods'_agreement_beyond_0.05_eV": {"on_each_member's_sign": {"agree": 4}, "on_each_pair's_order": {"agree": 8}}}}, "voids": [{"cell": 1, "doubts": ["Some of these results are doubtful; see the notes after them."], "barrier_eV": {"PBEsol": 0.73, "RPBE": 0.87}, "end_over_start_eV": {"PBEsol": 0.56, "RPBE": 0.66}, "log10_of_the_hop's_rate_per_s": {"100 °C": {"r²SCAN": -5.3, "PBEsol": 3.0, "RPBE": 1.1, "spread": 8.3}, "400 °C": {"r²SCAN": 3.1, "PBEsol": 7.7, "RPBE": 6.6, "spread": 4.6}}, "host_settled_in_another_run_by_eV": {"r²SCAN": 0.21}, "in_r²SCAN": {"start's_distance_from_the_void_Å": 1.3, "at_the_start": {"neighbours": {"Si": {"count": 11, "shortest_Å": 2.75, "mean_Å": 3.15}, "W": {"count": 7, "shortest_Å": 3.07, "mean_Å": 3.5}}, "charge_e": 1.3, "volume_Å³": 19.0, "moment_μB": 0.0, "atoms_near": "Si -1.05 0.58 -2.47; Si 2.60 -1.04 0.42; Si -2.48 -0.94 -1.09; Si 0.84 2.19 1.66; Si 1.56 -1.61 -2.02; W -1.70 2.24 1.24; W 0.88 -2.51 1.64; Si -2.85 1.33 -0.74; Si -0.46 3.24 -0.67; Si 0.23 -0.66 3.31; Si 1.86 2.68 -0.96; Si -1.63 -1.91 2.29; W -0.87 -1.89 -2.72; Si 0.15 -3.44 -0.75; W 3.19 1.37 0.75"}, "host_atoms_displaced_over_1_Å_at_the_start": {"Si": 2}, "rise_in_the_cell's_pressure_on_insertion_GPa": 3.52, "estimated_change_at_a_relaxed_volume_eV": {"solution_energy": -0.4, "barrier": 0.05}, "at_the_top": {"neighbours": {"Si": {"count": 9, "shortest_Å": 2.66, "mean_Å": 2.9}, "W": {"count": 6, "shortest_Å": 3.04, "mean_Å": 3.31}}, "charge_e": 1.1, "volume_Å³": 17.5, "moment_μB": 0.0}, "moving_most_across_the_top": "Si, 5.1 Å from the guest", "at_the_end": {"neighbours": {"Si": {"count": 9, "shortest_Å": 2.87, "mean_Å": 3.1}, "W": {"count": 7, "shortest_Å": 2.9, "mean_Å": 3.49}}, "charge_e": 1.27, "volume_Å³": 19.2, "moment_μB": 0.0}, "jump_Å": 1.87, "neighbours_left_behind": 8, "other_atoms_that_moved_over_1_Å": ["Si 3.3", "Si 2.3", "Si 2.0", "Si 1.9", "Si 1.6"], "band": [[0.0, 0.0], [0.3, 0.56], [0.9, 1.13], [1.2, 1.17], [1.2, 1.43], [1.2, 1.07], [1.2, 1.07], [1.3, 1.31], [1.6, 1.3], [1.8, 1.15], [1.9, 0.93]], "other_bands'_tops_eV": ["1.62 (unfinished)"], "proposed_paths_that_gave_no_band": 1, "moved_with_spin": false, "rise_in_the_cell's_pressure_from_start_to_top_GPa": -0.22}, "notes_on_the_results": {"doubts": ["The motion across the top is chiefly that of other atoms, so the barrier of the hopping atom's own step may differ."]}}, {"cell": 1, "solution_energy_eV": {"r²SCAN": -0.78, "PBEsol": -0.73, "RPBE": -0.76}, "barrier_eV": {"PBEsol": 2.62}, "top_over_the_element_eV": {"PBEsol": 1.89, "RPBE": 1.85}, "end_over_start_eV": {"PBEsol": 2.49, "RPBE": 2.5}, "log10_of_the_hop's_rate_per_s": {"100 °C": {"r²SCAN": -26.7, "PBEsol": -22.6, "RPBE": -22.4, "spread": 4.3}, "400 °C": {"r²SCAN": -8.8, "PBEsol": -6.5, "RPBE": -6.4, "spread": 2.4}}, "in_r²SCAN": {"start's_distance_from_the_void_Å": 2.9, "at_the_start": {"neighbours": {"Si": {"count": 10, "shortest_Å": 2.86, "mean_Å": 3.04}, "W": {"count": 6, "shortest_Å": 3.2, "mean_Å": 3.56}}, "charge_e": 1.31, "volume_Å³": 19.2, "moment_μB": 0.0}, "host_atoms_displaced_over_1_Å_at_the_start": {"Si": 6, "W": 1}, "rise_in_the_cell's_pressure_on_insertion_GPa": 4.11, "estimated_change_at_a_relaxed_volume_eV": {"solution_energy": -0.46, "barrier": -0.08}, "at_the_top": {"neighbours": {"Si": {"count": 9, "shortest_Å": 2.9, "mean_Å": 3.0}, "W": {"count": 7, "shortest_Å": 3.01, "mean_Å": 3.48}}, "charge_e": 1.26, "volume_Å³": 18.9, "moment_μB": 0.0, "atoms_near": "Si 0.90 -0.07 -2.76; Si -1.41 -1.62 1.96; Si 0.83 -0.53 2.79; Si 0.74 2.64 -1.20; Si -2.49 1.38 0.98; W 2.71 -0.96 0.90; Si 1.99 1.45 1.80; Si -0.09 -2.70 -1.43; Si -2.26 1.19 -1.70; Si -2.43 -1.80 -0.62; W -1.32 -0.93 -2.79; W -0.41 1.90 2.77; W 2.96 1.89 -0.47"}, "moving_most_across_the_top": "Si, 5.2 Å from the guest", "at_the_end": {"neighbours": {"Si": {"count": 11, "shortest_Å": 2.87, "mean_Å": 3.12}, "W": {"count": 7, "shortest_Å": 2.99, "mean_Å": 3.54}}, "charge_e": 1.28, "volume_Å³": 19.0, "moment_μB": 0.0}, "jump_Å": 2.88, "neighbours_left_behind": 8, "other_atoms_that_moved_over_1_Å": ["Si 2.2", "Si 1.7", "Si 1.4", "Si 1.3", "Si 1.2", "Si 1.2", "Si 1.1"], "band": [[0.0, 0.0], [0.1, 0.99], [0.2, 1.27], [0.2, 1.65], [0.2, 1.33], [0.3, 1.39], [0.5, 1.47], [1.7, 1.36], [2.1, 2.22], [2.8], [2.9, 2.45]], "band's_warnings": ["neb_end_point"], "other_bands'_tops_eV": ["3.15 (unfinished)", "3.28 (unfinished)", "3.91 (unfinished)"], "moved_with_spin": false, "rise_in_the_cell's_pressure_from_start_to_top_GPa": 0.36}}, {"cell": 2, "solution_energy_eV": {"r²SCAN": -0.81, "PBEsol": -1.21, "RPBE": -0.79}, "barrier_eV": {"r²SCAN": 1.62, "PBEsol": 1.95, "RPBE": 1.55}, "top_over_the_element_eV": {"r²SCAN": 0.81, "PBEsol": 0.74, "RPBE": 0.76}, "end_over_start_eV": {"r²SCAN": 0.08, "PBEsol": 0.38, "RPBE": 0.13}, "log10_of_the_hop's_rate_per_s": {"100 °C": {"r²SCAN": -8.9, "PBEsol": -13.4, "RPBE": -8.1, "spread": 5.3}, "400 °C": {"r²SCAN": 1.0, "PBEsol": -1.4, "RPBE": 1.5, "spread": 2.9}}, "host_settled_by_eV": {"r²SCAN": 0.26}, "in_r²SCAN": {"start's_distance_from_the_void_Å": 0.7, "at_the_start": {"neighbours": {"Si": {"count": 11, "shortest_Å": 2.84, "mean_Å": 3.07}, "W": {"count": 8, "shortest_Å": 3.03, "mean_Å": 3.59}}, "charge_e": 1.28, "volume_Å³": 18.7, "moment_μB": 0.0, "atoms_near": "Si -0.56 -1.82 2.11; Si 1.28 -0.07 -2.58; Si 1.39 -2.27 -1.19; Si -2.19 -0.82 -1.90; W -0.68 0.64 2.88; Si -1.32 2.42 1.26; Si 2.84 -1.05 0.35; Si 1.46 2.29 -1.43; W -0.96 1.11 -2.74; Si 1.33 2.04 1.94; Si -2.79 -1.48 0.39; Si -0.95 -2.94 -1.08; Si -2.57 2.06 -0.87; W 2.13 -0.55 2.66"}, "host_atoms_displaced_over_1_Å_at_the_start": {"Si": 2}, "rise_in_the_cell's_pressure_on_insertion_GPa": 1.35, "estimated_change_at_a_relaxed_volume_eV": {"solution_energy": -0.11, "barrier": -0.36}, "at_the_top": {"neighbours": {"Si": {"count": 8, "shortest_Å": 2.83, "mean_Å": 2.91}, "W": {"count": 6, "shortest_Å": 3.17, "mean_Å": 3.58}}, "charge_e": 1.23, "volume_Å³": 19.5, "moment_μB": 0.0}, "moving_most_across_the_top": "Si, 2.9 Å from the guest", "at_the_end": {"neighbours": {"Si": {"count": 10, "shortest_Å": 2.86, "mean_Å": 3.01}, "W": {"count": 6, "shortest_Å": 3.33, "mean_Å": 3.6}}, "charge_e": 1.28, "volume_Å³": 19.2, "moment_μB": 0.0}, "jump_Å": 3.55, "neighbours_left_behind": 12, "other_atoms_that_moved_over_1_Å": ["Si 2.8", "Si 2.5", "Si 2.0", "Si 1.7", "Si 1.6", "Si 1.3", "Si 1.1"], "band": [[0.0, 0.0], [0.3, 0.12], [0.6, 0.34], [0.8, 0.68], [0.9], [0.8, 0.31], [1.1, 0.27], [2.2, 1.15], [2.9, 1.67], [3.4, 0.89], [3.5, 0.18]], "moved_with_spin": false, "rise_in_the_cell's_pressure_from_start_to_top_GPa": 2.02}}, {"cell": 2, "solution_energy_eV": {"r²SCAN": -1.13, "PBEsol": -1.48, "RPBE": -1.2}, "barrier_eV": {"r²SCAN": 1.08, "PBEsol": 1.63, "RPBE": 1.41}, "top_over_the_element_eV": {"r²SCAN": -0.05, "PBEsol": 0.15, "RPBE": 0.21}, "end_over_start_eV": {"r²SCAN": 0.54, "PBEsol": 0.83, "RPBE": 0.78}, "log10_of_the_hop's_rate_per_s": {"100 °C": {"r²SCAN": -1.7, "PBEsol": -9.1, "RPBE": -6.1, "spread": 7.4}, "400 °C": {"r²SCAN": 5.1, "PBEsol": 1.0, "RPBE": 2.6, "spread": 4.1}}, "in_r²SCAN": {"start's_distance_from_the_void_Å": 0.8, "at_the_start": {"neighbours": {"Si": {"count": 11, "shortest_Å": 2.77, "mean_Å": 3.1}, "W": {"count": 7, "shortest_Å": 3.29, "mean_Å": 3.59}}, "charge_e": 1.34, "volume_Å³": 19.2, "moment_μB": 0.0}, "host_atoms_displaced_over_1_Å_at_the_start": {"Si": 3}, "rise_in_the_cell's_pressure_on_insertion_GPa": 2.27, "estimated_change_at_a_relaxed_volume_eV": {"solution_energy": -0.16, "barrier": -0.08}, "at_the_top": {"neighbours": {"Si": {"count": 9, "shortest_Å": 2.77, "mean_Å": 2.98}, "W": {"count": 5, "shortest_Å": 3.11, "mean_Å": 3.58}}, "charge_e": 1.27, "volume_Å³": 20.0, "moment_μB": 0.0}, "moving_most_across_the_top": "the guest", "at_the_end": {"neighbours": {"Si": {"count": 11, "shortest_Å": 2.82, "mean_Å": 3.09}, "W": {"count": 6, "shortest_Å": 3.18, "mean_Å": 3.59}}, "charge_e": 1.33, "volume_Å³": 19.4, "moment_μB": 0.0}, "jump_Å": 3.17, "neighbours_left_behind": 11, "other_atoms_that_moved_over_1_Å": ["Si 1.5", "Si 1.4", "Si 1.1", "Si 1.1", "Si 1.0"], "band": [[0.0, 0.0], [0.1, 0.41], [0.1, 0.52], [0.1, 0.46], [0.3, 0.5], [1.3, 0.55], [1.5, 0.61], [1.7, 0.6], [2.1], [2.9, 0.56], [3.2, 0.65]], "band's_warnings": ["neb_end_point"], "other_bands'_tops_eV": ["0.96", "1.53"], "moved_with_spin": false, "rise_in_the_cell's_pressure_from_start_to_top_GPa": 0.53}}, {"cell": 3, "took_the_site_of_a_host_atom": "Si", "doubts": ["Some of these results are doubtful; see the notes after them."], "solution_energy_eV": {"r²SCAN": -0.43, "PBEsol": -0.57, "RPBE": -0.59}, "barrier_eV": {"r²SCAN": 2.42, "PBEsol": 2.26, "RPBE": 2.16}, "top_over_the_element_eV": {"r²SCAN": 1.99, "PBEsol": 1.7, "RPBE": 1.57}, "end_over_start_eV": {"r²SCAN": 1.75, "PBEsol": 1.8, "RPBE": 1.74}, "log10_of_the_hop's_rate_per_s": {"100 °C": {"r²SCAN": -19.8, "PBEsol": -17.7, "RPBE": -16.3, "spread": 3.5}, "400 °C": {"r²SCAN": -5.0, "PBEsol": -3.8, "RPBE": -3.0, "spread": 2.0}}, "in_r²SCAN": {"start's_distance_from_the_void_Å": 2.0, "at_the_start": {"neighbours": {"Si": {"count": 9, "shortest_Å": 2.89, "mean_Å": 3.07}, "W": {"count": 7, "shortest_Å": 3.14, "mean_Å": 3.46}}, "charge_e": 1.34, "volume_Å³": 19.5, "moment_μB": 0.0, "atoms_near": "Si -1.76 2.26 -0.38; Si -2.72 -1.07 -0.32; Si 2.51 -1.29 -0.97; Si 0.71 -2.91 -0.19; Si -0.18 -0.56 -2.94; Si -1.16 1.55 2.33; W 2.98 0.97 0.08; Si 2.00 0.42 2.44; Si -2.42 -0.67 1.99; W -0.13 -0.75 3.18; Si 1.55 2.57 -1.60; W -0.64 1.89 -2.82; W 2.44 -1.97 1.48; W 2.13 0.47 -2.80"}, "host_atoms_displaced_over_1_Å_at_the_start": {"Si": 8, "W": 1}, "rise_in_the_cell's_pressure_on_insertion_GPa": 3.86, "estimated_change_at_a_relaxed_volume_eV": {"solution_energy": -0.41, "barrier": -0.14}, "at_the_top": {"neighbours": {"Si": {"count": 8, "shortest_Å": 2.8, "mean_Å": 3.07}, "W": {"count": 7, "shortest_Å": 3.13, "mean_Å": 3.56}}, "charge_e": 1.38, "volume_Å³": 20.6, "moment_μB": 0.0, "atoms_near": "Si -1.51 2.05 -1.17; Si -2.82 -0.76 -0.24; Si 1.99 0.37 2.19; Si 0.84 -2.85 -0.41; Si -0.08 -0.48 -3.00; Si 2.55 -1.24 -1.21; W 2.97 1.00 -0.08; Si -2.32 -0.50 2.09; W 0.00 -0.96 3.07; W 2.56 -1.94 1.23; W -2.55 0.15 -2.45; Si 1.57 2.65 -1.83"}, "moving_most_across_the_top": "Si, 4.0 Å from the guest", "at_the_end": {"neighbours": {"Si": {"count": 10, "shortest_Å": 2.69, "mean_Å": 3.15}, "W": {"count": 5, "shortest_Å": 3.01, "mean_Å": 3.53}}, "charge_e": 1.33, "volume_Å³": 20.9, "moment_μB": 0.0}, "jump_Å": 2.19, "neighbours_left_behind": 9, "other_atoms_that_moved_over_1_Å": ["Si 3.6", "Si 1.0"], "band": [[0.0, 0.0], [0.1, 0.19], [0.1, 0.68], [0.2, 1.27], [0.3, 2.24], [0.2, 1.4], [0.2, 1.23], [0.3, 1.38], [1.4, 2.03], [2.2, 1.96], [2.2, 1.86]], "band's_warnings": ["neb_end_point"], "other_bands'_tops_eV": ["2.77", "2.06 (to no well)", "4.64 (unfinished)"], "moved_with_spin": false, "rise_in_the_cell's_pressure_from_start_to_top_GPa": 0.6}, "notes_on_the_results": {"doubts": ["The motion across the top is chiefly that of other atoms, so the barrier of the hopping atom's own step may differ."]}}, {"cell": 3, "no_barrier": "Its band didn't settle on a saddle.", "solution_energy_eV": {"r²SCAN": 0.23, "PBEsol": -0.04, "RPBE": 0.02}, "in_r²SCAN": {"start's_distance_from_the_void_Å": 1.7, "at_the_start": {"neighbours": {"Si": {"count": 11, "shortest_Å": 2.92, "mean_Å": 3.14}, "W": {"count": 7, "shortest_Å": 3.19, "mean_Å": 3.54}}, "charge_e": 1.36, "volume_Å³": 19.3, "moment_μB": 0.0}, "host_atoms_displaced_over_1_Å_at_the_start": {"Si": 7, "W": 1}, "rise_in_the_cell's_pressure_on_insertion_GPa": 3.63, "estimated_change_at_a_relaxed_volume_eV": {"solution_energy": -0.37}}}], "run_times": ["a search for paths on the learned potential PET-MAD-S 1.6 (109 atoms): 3,834 s on 16 vCPUs (Intel Xeon).", "r²SCAN relaxations and elastic bands in our DFT code, for a guest in a void, 12 runs (109 atoms): 13 to 92 s each on one H100.", "searches for saddles and their ends with a learned potential, and not DFT, 8 runs (109 atoms): 9 to 64 s each on one shared H100.", "searches for lower electronic states, and single points in r²SCAN, PBEsol and RPBE, in our DFT code, 8 runs (108 to 109 atoms): 26 to 68 s each on one H100.", "a search for paths on the learned potential PET-MAD-S 1.6, 3 runs (109 atoms): 2,571 to 3,182 s each on 4 vCPUs (AMD EPYC).", "r²SCAN relaxation of an element's crystal in our DFT code (4 atoms): 338 s on 8 vCPUs (AMD EPYC).", "PBEsol relaxation of an element's crystal in our DFT code (4 atoms): 19 s on 8 vCPUs (AMD EPYC).", "RPBE relaxation of an element's crystal in our DFT code (4 atoms): 20 s on 8 vCPUs (AMD EPYC).", "searches for lower electronic states, and single points in r²SCAN, PBEsol and RPBE, in our DFT code, 2 runs (108 atoms): 21 to 27 s each on one H200."]}